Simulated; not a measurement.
{"formula": "Li2PbCdBr6", "space_group": "R3", "property": "Bader charges", "method": {"name": "r²SCAN+rVV10, with Bader's analysis of the density", "program": "our DFT code", "known_error": "In our tests on over 100 crystals, our DFT code's and VASP's mean charges of an element differed by 0.01 e in the median, and by about 0.3 e at most, in perchlorates, where our DFT code's match a calculation with all the electrons."}, "notes": ["A Bader charge is not an oxidation state: in a salt it's usually smaller, and in an alloy it also counts how the atoms share the space.", "Our own script averages the atoms' charges, and gives any maximum of the density on a bond between two like atoms of a non-metal or metalloid to those atoms.", "The values leave out spin–orbit coupling.", "The remaining notes are on the crystal's structure and ground state.", "Without spin–orbit coupling, the gap in r²SCAN+rVV10 of a halide of Tl or Pb is typically about 10% too narrow.", "With spin–orbit coupling a gap in r²SCAN+rVV10 is usually too narrow, so it needn't be nearer the real one than the gap without."], "structure": {"cell": {"a": 7.019, "c": 19.165}, "sites": [["Li", "3a", 0, 0, 0], ["Li", "3a", 0, 0, 0.4967], ["Pb", "3a", 0, 0, 0.1957], ["Cd", "3a", 0, 0, 0.6908], ["Br", "9b", 0.0011, 0.3492, 0.7555], ["Br", "9b", 0.0097, 0.6204, 0.2602]], "relaxed_in": "r²SCAN+rVV10", "starting_structure": "a calculated one from the Alexandria database"}, "values": {"mean_charges_e": {"Li": 0.91, "Pb": 1.21, "Cd": 1.1, "Br": -0.69}, "mean_basin_volumes_Å3": {"Li": 3.9, "Pb": 25.3, "Cd": 17.5, "Br": 36.9}}, "ground_state": {"method": "r²SCAN+rVV10", "program": "our DFT code", "energy_above_hull_meV_per_atom": 37, "magnetic_order": "none"}, "run_times": {"this_property": ["Our DFT code, r²SCAN+rVV10 single point with Bader charges (10 atoms, 162 k-points): 54 s on 4 vCPUs (Intel Xeon)."]}}